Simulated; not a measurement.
{"formula": "MoNi14Cu", "space_group": "P4/mmm", "property": "orbital make-up of the electronic states", "method": {"name": "r²SCAN, with Löwdin's projections of the states", "program": "our DFT code", "known_error": "In our tests on 61 crystals, our DFT code and VASP agreed within 0.05 eV on a centre and 1 point on a share nine times in ten, but another choice of orbitals often changes a share by 10 to 60% of itself, and typically moves a centre by 0.1 eV, or by 0.3 for an early metal's d and 0.7 for a metal's p."}, "notes": ["Our DFT code projects the states on free atoms' orbitals, made orthogonal by Löwdin's method, and our own script averages over energy, so counts and shares are approximate.", "A shell's centre is the mean energy of the middle 80% of its filled states, over all its element's atoms, and its marks are the means around their 10% and 90% points. Its count includes its share of the bonds, so a formally empty shell has one too.", "Energies are from the Fermi level, and states are counted down to −12 eV, or −17 for Mo 4d. A shell may have gaps between its marks, so its centre is a mean and needn't be a level. Weight in a distant band can pull a mark far out, and the centre too.", "Densities of states are of both spins, and are converged to about 5%, except beside narrow peaks and in dips. Those at the Fermi level are averaged over about 0.1 eV, so beside a steep edge they take in its tail.", "The rest of the states lies in shells that aren't named, such as most elements' outer s, or in no orbital, as between the atoms. Most metals' empty p shells aren't projected on, so their neighbours' counts and shares take in part of that weight.", "The remaining notes are on the crystal's structure and ground state.", "r²SCAN can give a metal moments that are too large, or that the real one lacks, and can choose the wrong order."], "caution": "The crystal's structure or ground state is in some doubt; see the notes after the results.", "structure": {"cell": {"a": 4.975, "c": 7.012}, "sites": [["Mo", "1a", 0, 0, 0], ["Ni", "1b", 0, 0, 0.5], ["Ni", "1d", 0.5, 0.5, 0.5], ["Ni", "2e", 0, 0.5, 0.5], ["Ni", "2f", 0, 0.5, 0], ["Ni", "8r", 0.2508, 0.2508, 0.2546], ["Cu", "1c", 0.5, 0.5, 0]], "relaxed_in": "r²SCAN", "starting_structure": "a calculated one from the Alexandria database"}, "values": {"filled_shells": {"Mo 4d": {"electrons_per_atom": 5.4, "centre_eV": -3.54, "lower_mark_eV": -5.4, "upper_mark_eV": -0.7}, "Ni 3d": {"electrons_per_atom": 8.8, "centre_eV": -2.22, "lower_mark_eV": -4.2, "upper_mark_eV": -0.7}, "Cu 3d": {"electrons_per_atom": 9.8, "centre_eV": -2.79, "lower_mark_eV": -4.3, "upper_mark_eV": -1.0}}, "states_at_the_fermi_level_per_eV_per_atom": 1.1, "mean_states_per_eV_per_atom_in_ranges_from_the_fermi_level": {"−1.5 to 0 eV": 1.87, "−0.3 to 0 eV": 1.21, "0 to 0.3 eV": 1.02, "0 to 1.5 eV": 0.71}, "shares_at_the_fermi_level_percent": {"Ni 3d": 87, "Mo 4d": 5, "Cu 3d": 2, "the rest": 7}, "states_at_the_fermi_level_per_eV_per_atom_of_its_element": {"Mo 4d": 0.91, "Ni 3d": 1.09, "Cu 3d": 0.27}}, "ground_state": {"method": "r²SCAN", "program": "our DFT code", "energy_above_hull_meV_per_atom": 47, "magnetic_order": "ferromagnetic", "kind_of_order_is_decided_in_this_method": false}, "notes_on_the_results": {"notes": ["Within 1.5 eV of the Fermi level the density of states, per eV and atom and averaged over about 0.1 eV, is highest (2.78) at −0.95 eV. Within 1.5 eV of the Fermi level it is lowest (0.39) at the upper end of that range.", "The remaining notes are on the crystal's structure and ground state.", "The magnetic order is undecided, since the lowest states are too close to rank with confidence."]}, "run_times": {"this_property": ["Our DFT code, r²SCAN single point with density of states (16 atoms, 245 k-points, 1,690-point k-mesh for the density of states, spin-polarised): 74 s on 16 vCPUs (Intel Xeon)."]}}